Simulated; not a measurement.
{"formula": "Mg3CdTe4", "space_group": "P-43m", "property": "a dopant's or impurity's charge states, levels and formation energy", "of": {"defect": "interstitial N"}, "series": ["Guests between the atoms in Mg3CdTe4 (P-43m)", "N between the atoms in different crystals"], "results": {"r²SCAN+rVV10": {"method": {"name": "r²SCAN+rVV10 supercell at one k-point, searched from several starting structures in PBEsol, corrected for its size, and set against HSE06's band edges, with the energies of the states that are stable or nearly so from a larger supercell of 96 atoms", "program": "VASP 6.6.1 for the supercells and the alignment of the band edges, and our DFT code for the host's permittivities, gap in HSE06 and competing phases, with our own scripts for the search, the relaxations and the size correction", "known_error": "As it's run here, against 10 measured levels of interstitials (all in Si or Ge), this method was 0.08 eV off on average, or 7% of the gap (18% at worst), where guessing mid-gap is 27% off. Any that it didn't find in the gap (2) count as at its edge. That passed our mark. The tests of the method as it's run here weren't blind: the calculation, and our rules for which values count, were refined after results on those cases had been seen, though nothing was fitted to them. Formation energies were checked only for 8 interstitial 3d metals in Si, and were 0.43 eV (16%) from measured ones on average, and mostly too low.", "formation_energies": "They are VASP's, all raised by 0.12 eV, which is our DFT code's difference from it on single points at a charge of −1, each with its own elements. That is because VASP's PAW files here are lighter."}, "values": {"host_band_gap_in_HSE06_eV": 2.75, "stable_charges": [1, 0, -1, -3], "further_charges_may_be_stable": true, "transition_levels": [{"charges": "+1/0", "above_valence_band_eV": 0.74, "below_conduction_band_eV": 2.01}, {"charges": "0/-1", "above_valence_band_eV": 1.29}, {"charges": "-1/-3", "above_valence_band_eV": 2.65, "below_conduction_band_eV": 0.11}], "formation_energy_with_fermi_level_at_valence_band_top_eV": {"+3": 3.67, "+2": 3.1, "+1": 3.1, "0": 3.84, "-1": 5.13, "-2": 7.84, "-3": 10.42}, "formation_energy_with_fermi_level_in_mid_gap_eV": 3.75, "growth_for_these_energies": {"favours_the_defect": "most", "chemical_potentials_from_elements_at_0_K_eV": {"N": -1.03}, "in_equilibrium_with": ["N₂ gas at 1000 K and 1 bar"]}, "unpaired_electrons": {"+1": 2, "0": 1, "-1": 0, "-3": 0}}, "bader_charges": {"method": "Bader's partition of r²SCAN+rVV10's density in our DFT code, on VASP's structures and spins, in units of e. They are usually much smaller than formal charges.", "by_the_cell's_charge": {"+1": {"guest": -1.43, "nearest_neighbours": [{"element": "Mg", "count": 2, "mean_charge": 1.64, "in_the_perfect_crystal": 1.6}, {"element": "Te", "count": 1, "mean_charge": 0.39, "in_the_perfect_crystal": -1.36}]}, "0": {"guest": -1.46, "nearest_neighbours": [{"element": "Mg", "count": 2, "mean_charge": 1.65, "in_the_perfect_crystal": 1.6}, {"element": "Te", "count": 1, "mean_charge": -0.11, "in_the_perfect_crystal": -1.36}]}, "−1": {"guest": -1.92, "nearest_neighbours": [{"element": "Mg", "count": 3, "mean_charge": 1.65, "in_the_perfect_crystal": 1.6}, {"element": "Te", "count": 1, "mean_charge": -0.34, "in_the_perfect_crystal": -1.36}]}, "−3": {"guest": -2.11, "nearest_neighbours": [{"element": "Mg", "count": 3, "mean_charge": 1.64, "in_the_perfect_crystal": 1.6}, {"element": "Cd", "count": 1, "mean_charge": 0.77, "in_the_perfect_crystal": 0.62}]}}}, "second_code": {"method": "Our DFT code repeated the stable states in r²SCAN+rVV10 as single points on VASP's structures and spins, with its own PAW files and its own energies of the elements. It then searched each for a lower electronic state, with the spin free and the atoms held. The structures, the band edges, any change in a larger supercell and any hydrogen-like estimate are taken from the first calculation, so those aren't checked.", "levels_above_valence_band": {"(+1/0)": {"VASP_eV": 0.74, "dft_eV": 0.74, "difference_as_percent_of_the_gap": 0.0}, "(0/−1)": {"VASP_eV": 1.29, "dft_eV": 1.27, "difference_as_percent_of_the_gap": -0.5}, "(−1/−3)": {"VASP_eV": 2.65, "dft_eV": 2.63, "difference_as_percent_of_the_gap": -0.5}}, "formation_energy_from_the_elements_in_mid_gap": {"VASP_eV": 2.6, "dft_eV": 2.72, "difference_as_percent": 4.7}, "search_by_charge": {"+1": "It found no state more than 0.05 eV lower.", "0": "It found no state more than 0.05 eV lower.", "−1": "It found no state more than 0.05 eV lower.", "−3": "It found no state more than 0.05 eV lower."}}, "g0w0": {"method": "Our DFT code ran G₀W₀ from r²SCAN, without spin–orbit coupling, on the host's own cell, with a k-mesh of 3×3×3, and on the defect's closed shells, with the supercell's 48 sites and one k-point. A closed shell's quasiparticle gives the level with the atoms held, and our own code corrects that for the cell's size, taking its charge as a point. VASP's energy of the relaxation that follows is added where an electron leaves, and subtracted where one arrives. A level that takes several electrons at once is the mean of its steps. These levels weren't converged in the cell's size or checked against measurements, and a d or f level can depend strongly on the functional from which G₀W₀ starts.", "host's_gap_eV": 3.29, "levels": {"(0/−1)": {"r²SCAN+rVV10's_level_as_percent_of_HSE06's_gap": 47, "G₀W₀'s_level_above_its_valence_band_eV": 1.56, "as_percent_of_its_gap": 47, "steps": [{"from_charge": -1, "to_charge": 0, "G₀W₀'s_level_with_the_atoms_held_eV": 1.09, "r²SCAN+rVV10's_relaxation_energy_eV": 0.51, "change_in_a_larger_supercell_eV": -0.04}]}, "(−1/−3)": {"r²SCAN+rVV10's_level_as_percent_of_HSE06's_gap": 96, "G₀W₀'s_level_above_its_valence_band_eV": 3.07, "as_percent_of_its_gap": 93, "steps": [{"from_charge": -1, "to_charge": -2, "G₀W₀'s_level_with_the_atoms_held_eV": 4.38, "r²SCAN+rVV10's_relaxation_energy_eV": 1.14, "change_in_a_larger_supercell_eV": 0.03}, {"from_charge": -3, "to_charge": -2, "G₀W₀'s_level_with_the_atoms_held_eV": 2.46, "r²SCAN+rVV10's_relaxation_energy_eV": 0.34, "change_in_a_larger_supercell_eV": 0.06}]}}}}, "HSE06": {"method": {"name": "HSE06 supercell at one k-point, with the atoms relaxed from where r²SCAN+rVV10 left them after a search in PBEsol, and corrected for its size, with r²SCAN+rVV10's changes of energy in a larger supercell of 96 atoms", "program": "Our DFT code, after the semilocal runs in VASP 6.6.1, with our own scripts for the search, the relaxations and the size correction", "known_error": "As it's run here, against 9 measured levels of interstitials (all in Si or Ge), this method was 0.13 eV off on average, or 12% of the gap (28% at worst), where guessing mid-gap is 26% off. Any that it didn't find in the gap (2) count as at its edge. That missed our pass mark, since it lacked over a fifth of the levels. It gave no value for 1 more. The tests of the method as it's run here weren't blind: the calculation, and our rules for which values count, were refined after results on those cases had been seen, though nothing was fitted to them."}, "values": {"host_band_gap_eV": 2.75, "stable_charges": [2, 1, 0, -1, -3], "transition_levels": [{"charges": "+2/+1", "above_valence_band_eV": 0.14, "below_conduction_band_eV": 2.62}, {"charges": "+1/0", "above_valence_band_eV": 0.64, "below_conduction_band_eV": 2.11}, {"charges": "0/-1", "above_valence_band_eV": 1.3}, {"charges": "-1/-3", "above_valence_band_eV": 2.65, "below_conduction_band_eV": 0.1}]}}, "DD-RSH-CAM": {"method": {"name": "DD-RSH-CAM supercell at one k-point, with the atoms relaxed from where r²SCAN+rVV10 left them after a search in PBEsol, and corrected for its size, with r²SCAN+rVV10's changes of energy in a larger supercell of 96 atoms", "program": "Our DFT code, after the semilocal runs in VASP 6.6.1, with our own scripts for the search, the relaxations and the size correction", "known_error": "As it's run here, against 9 measured levels of interstitials (all in Si or Ge), this method was 0.23 eV off on average, or 20% of the gap (54% at worst), and mostly too high, where guessing mid-gap is 26% off. Any that it didn't find in the gap (2) count as at its edge. That missed our pass mark, since it lacked over a fifth of the levels. It gave no value for 1 more. The tests of the method as it's run here weren't blind: the calculation, and our rules for which values count, were refined after results on those cases had been seen, though nothing was fitted to them."}, "values": {"host_band_gap_eV": 3.35, "stable_charges": [2, 1, 0, -1, -2, -3], "transition_levels": [{"charges": "+2/+1", "above_valence_band_eV": 0.43, "below_conduction_band_eV": 2.92}, {"charges": "+1/0", "above_valence_band_eV": 0.85, "below_conduction_band_eV": 2.51}, {"charges": "0/-1", "above_valence_band_eV": 1.84, "below_conduction_band_eV": 1.51}, {"charges": "-1/-2", "above_valence_band_eV": 2.92, "below_conduction_band_eV": 0.44}, {"charges": "-2/-3", "above_valence_band_eV": 2.97, "below_conduction_band_eV": 0.38}], "capture_of_a_carrier": {"charge_before": -1, "captures": "hole", "zero_phonon_line_eV": 1.84, "relaxation_energy_eV": 0.91, "mean_phonon_energy_meV": 29, "huang_rhys_factor": null, "classical_barrier_to_nonradiative_capture_eV": 0.24, "emission_peak_if_radiative_eV": 0.93, "emission_width_at_300_K_eV": 0.54}}}}, "formation_energy_from_the_elements_in_mid_gap": {"about": "The guest comes from its element at 0 K, and any atom that it replaces returns to its own, so no compound limits their chemical potentials. The Fermi level is in the middle of HSE06's gap, and each method has its own lowest charge there. The elements have r²SCAN's structures and magnetic orders in each method, but for weak moments and moves worth under 0.05 eV, and any change that r²SCAN found in a larger supercell is added in each. Unless it's noted otherwise, the r²SCAN and rev-vdW-DF2 values are VASP's, shifted by our DFT code's difference from it on single points in r²SCAN. The HSE06 value comes from the same code and supercells as its levels, with no dispersion forces. The rev-vdW-DF2 value comes from single points in VASP on r²SCAN's structures and spins, at each charge within 0.5 eV of the lowest in r²SCAN. HSE06's and rev-vdW-DF2's formation energies haven't been checked against measurements.", "r²SCAN+rVV10": {"program": "VASP, shifted towards our DFT code", "charge": -1, "energy_eV": 2.72}, "HSE06": {"program": "our DFT code", "charge": -1, "energy_eV": 3.1, "by_charge_with_fermi_level_at_valence_band_top_eV": {"+2": 2.4, "+1": 2.54, "0": 3.18, "−1": 4.48, "−3": 9.79}}, "rev-vdW-DF2": {"program": "VASP, shifted towards our DFT code", "charge": -1, "energy_eV": 2.44}, "agreement": {"on_the_sign": "they agree", "spread_eV": 0.66, "spread_as_percent_of_the_mean_size": 24}}, "explaining_quantities": {"about": "These are for the first supercell, and the charges that came out stable, except those whose energy is only an estimate. Each functional relaxes from the last one's structure, and stops once it's predicted to gain under 8 meV more (16 in r²SCAN, after its first step), so distances may be a few hundredths of an Å off its own minimum, or still the last one's. One k-point can split bonds that should be equal, by as much as 6% for a soft centre in a narrow gap, and so a splitting of that size doesn't show a real distortion. A guest's move off its site may be false too. Orbitals are Kohn–Sham ones at the supercell's one k-point, which misses the band edges, and count from that functional's own valence-band top with no correction for the cell's charge, so they aren't transition levels. The nearest atoms needn't all be bonded.", "host_band_edges_on_r²SCAN+rVV10's_structure_with_the_mean_potentials_aligned": {"r²SCAN+rVV10": {"valence_band_top_eV": 0.0, "conduction_band_bottom_eV": 2.4}, "HSE06": {"valence_band_top_eV": -0.29, "conduction_band_bottom_eV": 2.46}}, "host_static_permittivity_in_r²SCAN_principal_values": [7.9, 7.9, 7.9], "r²SCAN+rVV10": {"moments_and_shares": "within VASP's atomic spheres", "by_charge": {"+1": {"no_atom_moved_in_this_functional": true, "nearest_atoms_Å": {"Te": [1.94, 3.93], "Mg": [2.07, 2.07]}, "largest_move_of_a_host_atom_Å": 0.95, "the_cell's_moment_μB": 2, "moment_on_the_guest_μB": 0.56, "highest_filled_orbital": {"eV": -0.25, "percent_on_the_guest": 5}, "lowest_empty_orbital": {"eV": 0.72, "percent_on_the_guest": 26}}, "0": {"nearest_atoms_Å": {"Te": [2.01, 3.74], "Mg": [2.02, 2.03]}, "largest_move_of_a_host_atom_Å": 0.89, "the_cell's_moment_μB": 1, "moment_on_the_guest_μB": 0.45, "highest_filled_orbital": {"eV": 0.54, "percent_on_the_guest": 28}, "lowest_empty_orbital": {"eV": 1.35, "percent_on_the_guest": 56}}, "-1": {"nearest_atoms_Å": {"Mg": [2.02, 2.06, 2.07], "Te": [2.17]}, "largest_move_of_a_host_atom_Å": 1.41, "the_cell's_moment_μB": 0, "highest_filled_orbital": {"eV": 0.71, "percent_on_the_guest": 24}, "lowest_empty_orbital": {"eV": 3.03, "percent_on_the_guest": 12}}, "-3": {"nearest_atoms_Å": {"Mg": [1.97, 1.97, 1.97], "Cd": [2.17]}, "largest_move_of_a_host_atom_Å": 0.85, "the_cell's_moment_μB": 0, "highest_filled_orbital": {"eV": 1.3, "percent_on_the_guest": 43}, "lowest_empty_orbital": {"eV": 3.32, "percent_on_the_guest": 1}}}}, "HSE06": {"moments_and_shares": "Hirshfeld's and Voronoi's, in our DFT code", "by_charge": {"+2": {"nearest_atoms_Å": {"Te": [1.93, 3.65], "Mg": [2.05, 2.06]}, "largest_move_of_a_host_atom_Å": 1.13, "the_cell's_moment_μB": 1, "moment_on_the_guest_μB": 0.57, "highest_filled_orbital": {"eV": -0.22, "percent_on_the_guest": 6}, "lowest_empty_orbital": {"eV": 1.37, "percent_on_the_guest": 50}}, "+1": {"nearest_atoms_Å": {"Te": [1.93, 3.92], "Mg": [2.08, 2.08]}, "largest_move_of_a_host_atom_Å": 0.92, "the_cell's_moment_μB": 2, "moment_on_the_guest_μB": 0.73, "highest_filled_orbital": {"eV": -0.29, "percent_on_the_guest": 2}, "lowest_empty_orbital": {"eV": 1.15, "percent_on_the_guest": 17}}, "0": {"nearest_atoms_Å": {"Te": [2.01, 3.76], "Mg": [2.02, 2.04]}, "largest_move_of_a_host_atom_Å": 0.89, "the_cell's_moment_μB": 1, "moment_on_the_guest_μB": 0.63, "highest_filled_orbital": {"eV": 0.43, "percent_on_the_guest": 17}, "lowest_empty_orbital": {"eV": 1.91, "percent_on_the_guest": 54}}, "-1": {"nearest_atoms_Å": {"Mg": [2.02, 2.06, 2.07], "Te": [2.16]}, "largest_move_of_a_host_atom_Å": 1.43, "the_cell's_moment_μB": 0, "highest_filled_orbital": {"eV": 0.62, "percent_on_the_guest": 17}, "lowest_empty_orbital": {"eV": 3.48, "percent_on_the_guest": 8}}, "-3": {"no_atom_moved_in_this_functional": true, "nearest_atoms_Å": {"Mg": [1.97, 1.97, 1.97], "Cd": [2.17]}, "largest_move_of_a_host_atom_Å": 0.85, "the_cell's_moment_μB": 0, "highest_filled_orbital": {"eV": 1.18, "percent_on_the_guest": 38}, "lowest_empty_orbital": {"eV": 3.76, "percent_on_the_guest": 1}}}}, "DD-RSH-CAM": {"moments_and_shares": "Hirshfeld's and Voronoi's, in our DFT code", "by_charge": {"+2": {"nearest_atoms_Å": {"Te": [1.94, 3.64], "Mg": [2.05, 2.05]}, "largest_move_of_a_host_atom_Å": 1.16, "the_cell's_moment_μB": 1, "moment_on_the_guest_μB": 0.68, "highest_filled_orbital": {"eV": -0.27, "percent_on_the_guest": 2}, "lowest_empty_orbital": {"eV": 2.28, "percent_on_the_guest": 54}}, "+1": {"nearest_atoms_Å": {"Te": [1.93, 3.9], "Mg": [2.08, 2.08]}, "largest_move_of_a_host_atom_Å": 0.91, "the_cell's_moment_μB": 2, "moment_on_the_guest_μB": 0.84, "highest_filled_orbital": {"eV": -0.31, "percent_on_the_guest": 1}, "lowest_empty_orbital": {"eV": 1.67, "percent_on_the_guest": 16}}, "0": {"nearest_atoms_Å": {"Mg": [2.02, 2.05], "Te": [2.02, 3.76]}, "largest_move_of_a_host_atom_Å": 0.85, "the_cell's_moment_μB": 1, "moment_on_the_guest_μB": 0.75, "highest_filled_orbital": {"eV": 0.34, "percent_on_the_guest": 13}, "lowest_empty_orbital": {"eV": 2.91, "percent_on_the_guest": 58}}, "-1": {"nearest_atoms_Å": {"Mg": [2.01, 2.06, 2.06], "Te": [2.15]}, "largest_move_of_a_host_atom_Å": 1.42, "the_cell's_moment_μB": 0, "highest_filled_orbital": {"eV": 0.61, "percent_on_the_guest": 15}, "lowest_empty_orbital": {"eV": 4.07, "percent_on_the_guest": 7}}, "-2": {"nearest_atoms_Å": {"Mg": [2.04, 2.04, 2.05], "Cd": [2.32]}, "largest_move_of_a_host_atom_Å": 0.82, "the_cell's_moment_μB": 1, "moment_on_the_guest_μB": 0.69, "highest_filled_orbital": {"eV": 0.43, "percent_on_the_guest": 31}, "lowest_empty_orbital": {"eV": 3.39, "percent_on_the_guest": 45}}, "-3": {"nearest_atoms_Å": {"Mg": [1.94, 1.94, 1.94], "Cd": [2.14]}, "largest_move_of_a_host_atom_Å": 0.88, "the_cell's_moment_μB": 0, "highest_filled_orbital": {"eV": 1.1, "percent_on_the_guest": 36}, "lowest_empty_orbital": {"eV": 4.38, "percent_on_the_guest": 0}}}}}, "structure": {"host": {"relaxed_in": "r²SCAN+rVV10", "relaxed_by": "our DFT code", "cell": {"a": 6.458}, "sites": [["Mg", "3c", 0, 0.5, 0.5], ["Cd", "1a", 0, 0, 0], ["Te", "4e", 0.2529, 0.2529, 0.2529]], "starting_structure": "an ordered model of a disordered alloy, made by putting other elements into a structure from the Materials Project or the Crystallography Open Database and relaxing it with the learned potential PET-OMat"}, "defect_in_r²SCAN+rVV10": {"supercell_vectors_Å": [[6.458, -6.458, 6.458], [6.458, -6.458, -6.458], [6.458, 12.917, 0.0]], "the_16_nearest_atoms_from_the_guest_by_charge_Å": {"+1": [["Te", -0.05, -0.03, 1.94], ["Mg", 1.37, 1.36, -0.75], ["Mg", -1.35, -1.37, -0.77], ["Te", -0.04, 3.22, -2.26], ["Te", -3.21, 0.03, -2.28], ["Te", 0.04, -3.28, -2.24], ["Te", 3.27, -0.01, -2.26], ["Cd", 2.02, -1.98, 2.98], ["Mg", -2.01, 1.97, 3.0], ["Te", -2.99, -3.06, 0.89], ["Te", 3.07, 3.0, 0.89], ["Mg", -1.61, 1.62, -3.9], ["Cd", 1.67, -1.67, -3.89], ["Te", -3.16, 3.2, 0.87], ["Te", 3.25, -3.29, 0.88], ["Mg", -4.83, 1.51, -0.59]], "0": [["Te", -0.37, -1.97, 0.19], ["Mg", 1.26, 0.52, -1.49], ["Mg", -1.32, 0.6, 1.42], ["Te", 3.13, 2.05, -0.07], ["Te", -3.25, 2.01, -0.05], ["Te", 0.01, 2.15, 3.26], ["Mg", 1.72, -3.08, 1.76], ["Te", -0.1, 2.06, -3.36], ["Cd", -1.68, -3.16, -2.03], ["Mg", 1.59, 3.69, 1.56], ["Cd", -1.71, 3.69, -1.72], ["Te", 2.97, -1.1, -3.16], ["Te", -3.1, -1.12, 3.03], ["Te", 3.1, -1.12, 3.11], ["Te", -3.24, -1.25, -3.34], ["Mg", 4.76, 0.45, 1.5]], "-1": [["Mg", -0.84, -0.83, -1.64], ["Mg", -0.96, 1.58, 0.91], ["Mg", 1.58, -0.96, 0.93], ["Te", 1.5, 1.5, -0.47], ["Te", -2.69, -2.68, -0.54], ["Te", 0.42, -2.76, 2.74], ["Te", -2.76, 0.47, 2.74], ["Te", -2.57, 3.58, -0.46], ["Te", 3.6, -2.55, -0.43], ["Cd", 2.39, 2.39, -2.89], ["Te", 0.48, -2.51, -3.65], ["Te", -2.54, 0.45, -3.66], ["Te", 0.34, 3.64, 2.67], ["Te", 3.65, 0.36, 2.68], ["Mg", -4.32, -1.09, 1.05], ["Mg", -1.13, -1.11, 4.35]], "-3": [["Mg", -1.1, -1.16, 1.15], ["Mg", 1.16, 1.1, 1.15], ["Mg", -1.14, 1.12, -1.15], ["Cd", 1.27, -1.25, -1.22], ["Te", -0.06, 3.46, 0.11], ["Te", -3.47, 0.03, 0.1], ["Te", -0.01, 0.02, 3.51], ["Te", -0.01, 0.04, -3.53], ["Te", 0.02, -3.55, 0.11], ["Te", 3.58, 0.03, 0.1], ["Te", -3.03, 3.04, -3.07], ["Te", -3.04, -3.11, 3.06], ["Te", 3.11, -3.08, -3.06], ["Te", 3.14, 3.07, 3.06], ["Cd", 1.6, 4.9, -1.55], ["Mg", -1.6, -4.89, -1.59]]}}}, "notes": {"on all the methods": ["Charges from +3 to −3 were calculated, in a supercell of 48 atoms whose images lie 11.2 Å apart. There, at one mean-value k-point, away from Γ, VASP relaxed 245 defect structures with PBEsol, and then, with r²SCAN+rVV10, the best at each charge that the defect held. A relaxation stops, often at its first step in the second functional, once it is predicted to gain under 4 meV more in the first or 8 meV in the second (16 after its first step), and that gain is counted. One that runs out of steps may have up to 50 meV left. The size correction (after Kumagai and Oba) uses a static permittivity of 7.9. Of the structures in PBEsol, 168 began from random places, at charges of +3, +2, +1, 0, −1, −2 and −3, and 22 of these came to no usable end. An earlier best structure at each such charge was also relaxed further in PBEsol, towards a tolerance of 0.2 meV. Where PBEsol left other forms near the best there, the lowest few were relaxed in r²SCAN+rVV10 too. Last, seven in PBEsol began from the best structure of a nearby charge. That stage, with its finds carried to nearby charges, lowered the first supercell's own state by 0.31 eV at +2, 0.14 eV at 0 and 0.07 eV at −1.", "Only its likeliest places and some random ones were calculated, so a lower one may have been missed.", "A guest that takes a host atom's site, and leaves that atom between the others, can count as this defect too, but the search often misses such forms. The values aren't compared with those of the two as separate defects, which may cost less.", "Only the nearest neighbours are listed, so longer bonds may be left out.", "Every value leaves out spin–orbit coupling, which in r²SCAN+rVV10 narrows the host's gap by 0.26 eV (11%).", "The host was relaxed with its symmetry kept. On a coarser k-mesh that both codes took, VASP's gap with the supercell's PAW files differs from our DFT code's in HSE06 by −0.081 eV (−3.0%), and in DD-RSH-CAM by −0.085 eV (−2.5%). The conduction-band bottom is set by our DFT code's gap, so depths below it from VASP's cells would change by as much against VASP's own.", "DD-RSH-CAM's share of exact exchange comes from the electronic permittivity in r²SCAN, and wasn't made self-consistent. Fitted to the screening in the random-phase approximation on r²SCAN's bands, its inverse range is 1.11 Å⁻¹.", "The search can still miss a lower structure. In 91 settled defects of a random sample, twelve further random starting structures at each charge that they held lowered the least energy at some Fermi level by over 0.1 eV in 11, in r²SCAN's first supercell. The median of those falls was 0.4 eV (17% of the gap), and the largest 1.9 eV. Counting unstable charges too, 27 of 424 states fell by over 0.1 eV. This record's search had one more round than was tested there, and how often that still misses a structure wasn't measured.", "At a charge of +2, 0 and −1, the search's last stage replaced its earlier state, for a gain of under 0.5 eV. That earlier state could still be the lower in a larger supercell or a hybrid.", "To scale any error here, 0.1 eV is 3.6% of this crystal's gap in HSE06. The tests and other runs of ours that the methods' notes cite mostly used earlier builds of the programs."], "on r²SCAN+rVV10": ["Aligned by the mean electrostatic potential, HSE06's valence-band top lies 0.29 eV below r²SCAN+rVV10's, and its conduction-band bottom 0.06 eV above r²SCAN+rVV10's, whose gap is 2.40 eV with the supercell's settings. Unless it is said below, a deep level stays put while those edges move, so its depth changes by that edge's shift.", "With r²SCAN+rVV10, VASP also relaxed the states that are stable or nearly so in a larger supercell, of 96 atoms whose images lie 15.8 Å apart, and corrected them likewise. That changed their energies by +0.36 eV at +3, +0.07 eV at +2, −0.04 eV at +1, −0.02 eV at 0, −0.06 eV at −1, −0.02 eV at −2 and +0.04 eV at −3. The results include those changes, while the structures and the relaxation that follows a capture are the first cell's. Any other charge takes the change of the nearest one that was repeated. Counting from the valence-band top, the first cell alone gave (+2/+1) at 0.11 eV; (+1/0) at 0.72 eV; (0/−1) at 1.33 eV; (−1/−3) at 2.60 eV.", "The level (−1/−3) takes more than one electron at once, but there the charge −2 lies 0.06 eV higher, so near that a negative U isn't shown.", "At a charge of −3, it has 3 Mg at 1.97 Å and 1 Cd at 2.17 Å, and 3 Mg atoms have moved 0.8 to 0.9 Å towards it. At a charge of −1, it has 3 Mg at 2.02 to 2.07 Å and 1 Te at 2.17 Å, and one Te atom has moved 1.4 Å away from it. At a charge of 0, with one unpaired electron and 70% of the atoms' spin on one N, it has 1 Te at 2.01 Å and 2 Mg at 2.03 Å, and one Te atom has moved 0.9 Å away from it. At a charge of +1, with two unpaired electrons and 81% of the atoms' spin on one N and one Te, it has 1 Te at 1.94 Å and 2 Mg at 2.07 Å, and one Te atom has moved 1.0 Å away from it.", "At a charge of +3 it or the atoms near it can rearrange, but the best such structure that was found misses being stable by 0.57 eV where it comes nearest: it has 1 Te at 1.90 Å and 2 Mg at 2.13 Å, and one Mg atom has moved 2.3 Å away from it, and two Te have formed a bond of 3.05 Å.", "From its element at 0 K, whatever else that would form, it costs 1.03 eV less.", "Its luminescence isn't settled, since in one parabola the forces would account for under half of the relaxation within the cell (as where a bond forms or breaks, or more rarely where one k-point sets the two states' unlike orientations apart in energy). The atoms then move, by 15.0 amu^½ Å in mass-weighted distance. Any error in HSE06's gap passes into these energies.", "That near the conduction-band bottom, and at so high a charge, (−1/−3) may not lie in the gap at all, given the error of the correction for the cell's size.", "N₂ is taken as no richer than at 1000 K and 1 bar, and all else is at 0 K.", "The size correction reaches 1.6 eV in the first supercell, so the energy at a charge of −3 is less sure. HSE06 often makes so wide a gap too narrow, by a few tenths of an eV or, in the widest, by over 2 eV, so levels may lie further from one edge or both than is given, and one just inside the true gap may be missed. The edges' error also passes into the formation energies of charged states, and of those with a shallow or localised carrier.", "The chemical potentials rest on energies at 0 K in r²SCAN+rVV10, by our DFT code, of the elements, the host and any competing phases, each relaxed within its symmetry and searched for lower magnetic states in small cells. Those phases were picked from lists of known and predicted crystals by earlier calculations and learned potentials' estimates, so one may have been missed. Unmeasured cells that seem to be only the host with a little of the guest weren't counted."], "on HSE06": ["Our DFT code then relaxed the perfect cell and seven of the defect's structures in HSE06, on the same lattice but without dispersion forces. The perfect cell's atoms hardly moved. The valence-band top and the gap of 2.75 eV are HSE06's by our DFT code for the crystal's own cell, whose atoms were relaxed likewise, but on a k-mesh and with its symmetry kept. That hardly changed the gap.", "At each structure's end our DFT code searched for a lower electronic state, with the net spin free. The atoms were held in that search, so it can miss a state that is lower only once they have moved. For the states that count it found none more than 0.03 eV lower.", "With r²SCAN+rVV10, VASP also relaxed the states that are stable or nearly so in a larger supercell, of 96 atoms whose images lie 15.8 Å apart, and corrected them likewise. That changed their energies by +0.36 eV at +3, +0.07 eV at +2, −0.04 eV at +1, −0.02 eV at 0, −0.06 eV at −1, −0.02 eV at −2 and +0.04 eV at −3. HSE06 wasn't run in that cell, and its energies at those charges are given the same changes. Any other charge takes the change of the nearest one that was repeated.", "It takes more than one electron at once (negative U), and there the charge −2 lies 0.16 eV higher.", "Counting from the valence-band top, the study from r²SCAN+rVV10's energies, in the same gap, has (+1/0) at 0.74 eV; (0/−1) at 1.29 eV; (−1/−3) at 2.65 eV.", "At a charge of −3, it has 3 Mg at 1.97 Å and 1 Cd at 2.17 Å, and 3 Mg atoms have moved 0.8 to 0.9 Å towards it. At a charge of −1, it has 3 Mg at 2.02 to 2.07 Å and 1 Te at 2.16 Å, and one Te atom has moved 1.4 Å away from it. At a charge of 0, with one unpaired electron and 63% of the atoms' spin on one N, it has 1 Te at 2.01 Å and 2 Mg at 2.03 Å, and one Te atom has moved 0.9 Å away from it. At a charge of +1, with two unpaired electrons and 77% of the atoms' spin on one Te and one N, it has 1 Te at 1.93 Å and 2 Mg at 2.08 Å, and one Te atom has moved 0.9 Å away from it. At a charge of +2, with one unpaired electron and 56% of the atoms' spin on one N, it has 1 Te at 1.93 Å and 2 Mg at 2.05 Å, and 2 Te atoms have moved 1.1 Å off their sites, and two Te have formed a bond of 2.80 Å.", "At a charge of +3 it can rearrange, but the best such structure that was found misses being stable by 0.79 eV where it comes nearest: it has 1 Te at 1.88 Å and 2 Mg at 2.14 Å, and one Mg atom has moved 2.3 Å away from it, and two Te have formed a bond of 2.95 Å.", "The defect's own relaxation in HSE06 gained 0.03 eV at +3, 0.02 eV at +2, 0.02 eV at +1, 0.01 eV at 0, 0.01 eV at −1, 0.00 eV at −2 and 0.00 eV at −3.", "Its luminescence isn't settled, since in one parabola the forces would account for under half of the relaxation within the cell (as where a bond forms or breaks, or more rarely where one k-point sets the two states' unlike orientations apart in energy). The atoms then move, by 14.9 amu^½ Å in mass-weighted distance. Any error in HSE06's gap passes into these energies.", "That near the valence-band top, and at so high a charge, (+2/+1) may not lie in the gap at all, given the error of the correction for the cell's size. That near the conduction-band bottom, and at so high a charge, (−1/−3) may not lie in the gap at all, given the error of the correction for the cell's size.", "HSE06 often makes so wide a gap too narrow, by a few tenths of an eV or, in the widest, by over 2 eV, so levels may lie further from one edge or both than is given, and one just inside the true gap may be missed.", "The search can miss holes that are trapped on separate anions, and the hybrid was given a further start for them only where its notes say so, on one choice of atoms. So a state with several holes may lie lower than any here, by some tenths of an eV or more, which would move or add levels on the valence band's side."], "on DD-RSH-CAM": ["Our DFT code then relaxed the perfect cell and seven of the defect's structures in DD-RSH-CAM, on the same lattice but without dispersion forces. The perfect cell's atoms moved by up to 0.01 Å, which gained 0.00 eV, and the defect's structures were given the same moves beforehand. The valence-band top and the gap of 3.36 eV are DD-RSH-CAM's by our DFT code for the crystal's own cell, whose atoms were relaxed likewise, but on a k-mesh and with its symmetry kept. That narrowed the gap by 0.01 eV. DD-RSH-CAM's share of exact exchange falls from 100% at short range to 18% at long range, which is the inverse of the crystal's electronic permittivity, and is half way between at 0.4 Å.", "At each structure's end our DFT code searched for a lower electronic state, with the net spin free. The atoms were held in that search, so it can miss a state that is lower only once they have moved. For the states that count it found none more than 0.03 eV lower.", "With r²SCAN+rVV10, VASP also relaxed the states that are stable or nearly so in a larger supercell, of 96 atoms whose images lie 15.8 Å apart, and corrected them likewise. That changed their energies by +0.36 eV at +3, +0.07 eV at +2, −0.04 eV at +1, −0.02 eV at 0, −0.06 eV at −1, −0.02 eV at −2 and +0.04 eV at −3. DD-RSH-CAM wasn't run in that cell, and its energies at those charges are given the same changes. Any other charge takes the change of the nearest one that was repeated.", "As the Fermi level rises through the gap, the defect's charge goes from +2 to +1, then 0, then −1, then −2, then −3. (+2/+1) lies 0.43 eV above the valence-band top and 2.92 eV below the conduction-band bottom. (+1/0) lies 0.85 eV above the valence-band top and 2.51 eV below the conduction-band bottom. (0/−1) lies 1.84 eV above the valence-band top and 1.51 eV below the conduction-band bottom. (−1/−2) lies 2.92 eV above the valence-band top and 0.44 eV below the conduction-band bottom. (−2/−3) lies 2.97 eV above the valence-band top and 0.38 eV below the conduction-band bottom.", "Counting from the valence-band top, the study from r²SCAN+rVV10's energies, in HSE06's gap of 2.8 eV, has (+1/0) at 0.74 eV; (0/−1) at 1.29 eV; (−1/−3) at 2.65 eV.", "At a charge of −3, it has 3 Mg at 1.94 Å and 1 Cd at 2.14 Å, and 3 Mg atoms have moved 0.8 to 0.9 Å towards it. At a charge of −2, with one unpaired electron and 68% of the atoms' spin on one N, it has 3 Mg at 2.04 Å and 1 Cd at 2.32 Å, and 3 Mg atoms have moved 0.7 to 0.8 Å towards it. At a charge of −1, it has 3 Mg at 2.01 to 2.06 Å and 1 Te at 2.15 Å, and one Te atom has moved 1.4 Å away from it. At a charge of 0, with one unpaired electron and 76% of the atoms' spin on one N, it has 2 Mg at 2.02 to 2.05 Å and 1 Te at 2.02 Å, and one Te atom has moved 0.9 Å away from it. At a charge of +1, with two unpaired electrons and 81% of the atoms' spin on one N and one Te, it has 1 Te at 1.93 Å and 2 Mg at 2.08 Å, and one Te atom has moved 0.9 Å away from it.", "At a charge of +3 it can rearrange, but the best such structure that was found misses being stable by 0.78 eV where it comes nearest: it has 1 Te at 1.86 Å and 2 Mg at 2.13 Å, and one Mg atom has moved 2.3 Å away from it, and two Te have formed a bond of 2.94 Å.", "The defect's own relaxation in DD-RSH-CAM gained 0.08 eV at +3, 0.03 eV at +2, 0.02 eV at +1, 0.05 eV at 0, 0.02 eV at −1, 0.01 eV at −2 and 0.02 eV at −3.", "At a charge of −1 the defect can capture a hole from the valence-band top, which frees 1.84 eV. The atoms then move, by 14.9 amu^½ Å in mass-weighted distance, and give 0.91 eV to phonons, so the emission peaks at 0.93 eV. Of that relaxation, 0.09 eV is the correction for the cell's size, mostly for the ions' polarisation beyond it. The motion and its forces are only those within the cell. By the forces that set off that motion, the phonons' mean energy is 29 meV. That makes the band 0.38 eV wide at half its height in the cold, and 0.54 eV at 300 K. The two states' parabolas cross 0.24 eV up, which is the classical barrier to capture without light. Any error in DD-RSH-CAM's gap passes into these energies. Stiff modes rule the phonons' mean energy, and far softer ones the atoms' motion, so that Huang–Rhys factor can't be trusted. This hybrid's light, as it's calculated here, wasn't checked against measurement.", "The charge −2 is stable by only 0.03 eV, which is within this method's error, so it may not be stable at all.", "The search can miss holes that are trapped on separate anions, and the hybrid was given a further start for them only where its notes say so, on one choice of atoms. So a state with several holes may lie lower than any here, by some tenths of an eV or more, which would move or add levels on the valence band's side."]}, "run_times": ["HSE06 single point, with a search for lower states, in our DFT code, 2 runs (48 to 49 atoms): 652 to 1,064 s each on 8 vCPUs (Intel Xeon).", "HSE06 relaxation, with a search for lower states, in our DFT code, 9 runs (48 to 49 atoms): 279 to 1,587 s each on 8 vCPUs (AMD EPYC, Intel Xeon).", "HSE06 band edges of the host in our DFT code, 2 runs (8 atoms): 14 to 18 s each on 16 vCPUs (AMD EPYC).", "HSE06 relaxation of the host's own cell in our DFT code (8 atoms): 12 s on 8 vCPUs (Intel Xeon).", "DD-RSH-CAM single point, with a search for lower states, in our DFT code, 2 runs (48 to 49 atoms): 563 to 1,343 s each on 8 vCPUs (AMD EPYC).", "DD-RSH-CAM relaxation, with a search for lower states, in our DFT code, 9 runs (48 to 49 atoms): 473 to 3,851 s each on 8 vCPUs (AMD EPYC, Intel Xeon).", "DD-RSH-CAM band edges of the host in our DFT code, 2 runs (8 atoms): 34 to 38 s each on 16 vCPUs (AMD EPYC, Intel Xeon).", "DD-RSH-CAM relaxation of the host's own cell in our DFT code (8 atoms): 51 s on 8 vCPUs (Intel Xeon).", "HSE06 single point of a reference in our DFT code (2 atoms): 8 s on 8 vCPUs (AMD EPYC).", "r²SCAN+rVV10 single point, with a search for lower states, in our DFT code, 5 runs (48 to 49 atoms): 60 to 431 s each on 8 vCPUs (AMD EPYC, Intel Xeon).", "r²SCAN+rVV10 single point of a reference in our DFT code (2 atoms): 3 s on 8 vCPUs (AMD EPYC).", "G₀W₀ of the host in our DFT code (8 atoms): 13 s on 16 vCPUs (AMD EPYC).", "G₀W₀ of a doped supercell in our DFT code, 2 runs (49 atoms): 258 to 320 s each on 16 vCPUs (AMD EPYC)."]}